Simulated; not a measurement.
{"formula": "Ge7Si9", "space_group": "Pm", "property": "band gap under pressure", "method": {"name": "r²SCAN, from cells of slightly less and more volume with the shape and atoms relaxed, at 0 K", "program": "dft", "known_error": "In our tests of r²SCAN on nine mostly stiff crystals without moments, the gap's dE/d ln V was on average 1.0 eV from the measured one and its dE/dP 7 meV per GPa, though a soft crystal's error per GPa can be many times that."}, "structure": {"cell": {"a": 5.534, "b": 3.914, "c": 31.312, "beta": 89.98}, "sites": [["Ge", "1a", 0, 0, 0], ["Ge", "1a", -0.0007, 0, 0.2492], ["Ge", "1a", -0.0011, 0, 0.5006], ["Ge", "1a", -0.0005, 0, 0.7494], ["Ge", "1a", 0.7393, 0, 0.3125], ["Ge", "1a", 0.7395, 0, 0.5642], ["Ge", "1a", 0.751, 0, 0.0647], ["Ge", "1a", 0.7498, 0, 0.814], ["Ge", "1a", 0.9892, 0, 0.3768], ["Ge", "1b", 0.2397, 0.5, 0.8778], ["Ge", "1b", 0.24, 0.5, 0.6261], ["Ge", "1b", 0.2502, 0.5, 0.3763], ["Ge", "1b", 0.489, 0.5, 0.0646], ["Ge", "1b", 0.4895, 0.5, 0.813], ["Si", "1a", 0.7399, 0, 0.4392], ["Si", "1a", 0.7406, 0, 0.9384], ["Si", "1a", 0.7417, 0, 0.1875], ["Si", "1a", 0.7403, 0, 0.6878], ["Si", "1a", 0.9883, 0, 0.6268], ["Si", "1a", 0.9896, 0, 0.8776], ["Si", "1a", 0.9987, 0, 0.1275], ["Si", "1b", 0.2414, 0.5, 0.1279], ["Si", "1b", 0.2506, 0.5, 0.0006], ["Si", "1b", 0.2496, 0.5, 0.7493], ["Si", "1b", 0.2508, 0.5, 0.25], ["Si", "1b", 0.25, 0.5, 0.5007], ["Si", "1b", 0.4897, 0.5, 0.3122], ["Si", "1b", 0.4886, 0.5, 0.563], ["Si", "1b", 0.4982, 0.5, 0.1883], ["Si", "1b", 0.4989, 0.5, 0.4394], ["Si", "1b", 0.4983, 0.5, 0.6882], ["Si", "1b", 0.4992, 0.5, 0.9395]], "relaxed_in": "r²SCAN", "starting_structure": "a calculated one from the Open Quantum Materials Database"}, "values": {"gap_slope_with_pressure_meV_per_GPa": -19.4, "gap_slope_with_log_volume_eV": 1.67, "least_direct_gap_slope_with_log_volume_eV": 1.52, "hydrostatic_bulk_modulus_GPa": 86.1}, "ground_state": {"method": "r²SCAN", "program": "dft", "energy_above_hull_meV_per_atom": 8, "band_gap_eV": 0.66, "magnetic_order": "none"}, "notes_on_the_results": {"notes": ["With 2% less and more volume (steps of 0.02 in ln V), and the shape and atoms relaxed, the pressure changes by +1.80 and −1.65 GPa, which is a bulk modulus of 86.1 GPa. Each 1% of volume changes a by 0.33%, b by 0.34% and c by 0.34%, and the angles too.", "The r²SCAN gap changes by −34 meV when squeezed and by +33 meV when stretched, so dE/d ln V is 1.67 eV and dE/dP is −19.4 meV per GPa.", "The least direct gap changes by −31 meV when squeezed and by +30 meV when stretched, so its dE/d ln V is 1.52 eV and its dE/dP is −17.6 meV per GPa.", "The remaining notes are on the crystal's structure and ground state.", "At its size, the gap in r²SCAN is typically 20 to 40% too narrow, by our tests, and can be under half the real one."]}, "run_times": {"this_property": ["r²SCAN relaxation in a fixed cell, 7 runs (32 atoms, 60 k-points): from 45 s (1 step) to 1.8 min (4 steps) on 16 vCPUs (Intel Xeon), summing to 9.1 min.", "r²SCAN single point with band energies, 3 runs (32 atoms, 40 k-points, bands at 35 k-points): 24 to 43 s each on 16 vCPUs, summing to 95 s.", "Together these used 2.8 vCPU-hours."]}}